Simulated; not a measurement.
{"formula": "CaMnIn2Cl6", "space_group": "R-3", "property": "relaxed structure and formation energy", "method": {"name": "r²SCAN+U+rVV10 (U = 1.7 eV on Mn)", "program": "dft", "known_error": "On oxides and halides with a U in our tests, it missed measured formation enthalpies by 0.03 eV per atom and volumes by 2% on average. Its competing phases and elements may have used any of our builds. Put on one zero, their energies agreed within 0.13 meV per atom in nine of ten, but about one magnetic run in fifty ended in another state."}, "notes": ["A learned potential took the relaxation's first steps, and DFT finished it. No distortion of lower symmetry was looked for, except any that an order of spins or orbitals brings, so the crystal may be unstable against one.", "The hull is built from a list of measured and predicted phases of these elements, in the same method. Most of those were relaxed by a learned potential and then loosely by DFT, which in a few left the potential's cell as it was.", "The energies of the metals with a U, and of O₂, F₂ and Cl₂, each have a shift that is fitted to measured formation enthalpies.", "The formation energy is relative to fcc Ca, Mn's fitted energy, fcc In and Cl₂'s fitted energy.", "Our list of phases has no other structure of this formula, so none was compared.", "Its gap is called direct or indirect in the zone of the magnetic cell, which is twice as large as the crystal's primitive cell and folds its bands.", "In our tests on five chlorides and bromides, the gap in r²SCAN with a U was up to 1.5 eV too narrow.", "r²SCAN+U+rVV10 can choose the wrong magnetic order, or give one to a crystal that really has none."], "values": {"formation_energy_eV_per_atom": -1.671, "energy_above_hull_meV_per_atom": 27, "band_gap_eV": 3.8, "gap_is_direct": false, "least_direct_gap_eV": 3.82, "density_g_per_cm3": 3.33, "volume_Å3_per_atom": 26.83, "magnetic_order": "antiferromagnetic", "kind_of_order_is_decided_in_this_method": true, "net_moment_μB_per_formula_unit": 0.0, "dimensions_of_bonding": 3, "is_polar": false, "nearest_neighbours_Å": {"Mn–Cl": 2.52, "Ca–Cl": 2.7, "In–Cl": 3.18}, "neighbours": {"Ca": "6 Cl at 2.70 Å [CaCl₆ octahedron, angles 85 to 95°]", "Mn": "6 Cl at 2.52 Å [MnCl₆ octahedron]", "In": "6 Cl (3 at 3.18 and 3 at 3.32 Å) [3 more Cl at 3.89 Å]", "Cl": "1 Mn at 2.52 Å, 1 Ca at 2.70 Å and 2 In at 3.18 and 3.32 Å"}, "lowest_mixture_of_other_formulas": [{"formula": "MnInCl3", "space_group": "Pnma", "share_of_atoms": 0.5, "formation_energy_eV_per_atom": -1.373, "structure_is_by_analogy": true}, {"formula": "CaCl2", "space_group": "Pbca", "share_of_atoms": 0.3, "formation_energy_eV_per_atom": -2.734, "structure_is_by_analogy": true}, {"formula": "In7Cl9", "space_group": "Pa-3", "share_of_atoms": 0.178, "formation_energy_eV_per_atom": -1.074, "structure_is_from": "the Materials Project"}, {"formula": "In", "share_of_atoms": 0.022}], "energy_above_that_mixture_meV_per_atom": 27}, "structure": {"cell": {"a": 7.342, "c": 17.243}, "sites": [["Ca", "3a", 0, 0, 0], ["Mn", "3b", 0, 0, 0.5], ["In", "6c", 0, 0, 0.2646], ["Cl", "18f", 0.0186, 0.4412, 0.2508]], "relaxed_in": "r²SCAN+U+rVV10 (U = 1.7 eV on Mn)", "before_relaxation": {"source": "a calculated one from the Alexandria database", "space_group": "R-3", "cell": {"a": 7.422, "c": 17.613}, "sites": [["Ca", "3a", 0, 0, 0], ["Mn", "3b", 0, 0, 0.5], ["In", "6c", 0, 0, 0.2694], ["Cl", "18f", 0.0199, 0.4435, 0.2502]]}}, "notes_on_the_results": {"notes": ["Through its 6 Cl, Ca shares edges with 6 In, and corners with 6 Mn. Through its 6 Cl, Mn shares faces with 2 In, and corners with 6 Ca and 6 In. Through its 6 Cl, In shares a face with 1 Mn, edges with 3 Ca and 3 In, and corners with 3 Mn.", "The CaCl₂ in the mixture lies 10 meV per atom below a measured form, which is in space group Pnnm (COD 1011280).", "The spins lie 7.1 Å or more apart and hardly couple, so they would be paramagnetic at all but the lowest temperatures.", "Occupations of the d shells' natural orbitals, out of 1 for each spin, with U = 1.7 eV on Mn: Mn, majority 1.00 × 3, 0.99 × 2 and minority 0.09 × 2, 0.03 × 3."]}, "run_times": {"relaxation_and_ground_state": ["The learned potential PET-OMat, first guess at the structure, which DFT may not use (10 atoms): 11 s on 4 vCPUs (AMD EPYC).", "r²SCAN+U+rVV10 single point, 3 runs (10 atoms, spin-polarised): from 10 s (50 k-points, light settings) to 14 s (50 k-points) on 4 vCPUs (Intel Xeon), summing to 35 s.", "r²SCAN+U+rVV10 single point, 3 runs (20 atoms, spin-polarised, light settings): from 8 s (25 k-points) to 20 s (32 k-points) on 16 vCPUs (Intel Xeon), summing to 39 s.", "r²SCAN+U+rVV10 relaxation, 3 runs (spin-polarised): from 9 s (10 atoms, 50 k-points, 6 steps) to 25 s (20 atoms, 81 k-points, 2 steps) on 16 vCPUs (Intel Xeon), summing to 51 s.", "r²SCAN+U+rVV10 single point with band energies, 3 runs (20 atoms, 81 k-points, spin-polarised): from 18 s (bands at 15 k-points) to 32 s (bands at 33 k-points) on 16 vCPUs (Intel Xeon), summing to 72 s.", "Together these used 46 vCPU-minutes."]}}